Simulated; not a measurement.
{"formula": "Dy5V2O12", "space_group": "P-1", "property": "refractive index and optical absorption", "method": {"name": "r²SCAN+U by independent particles, moved to HSE06's gap, without excitons, local fields, phonons or spin–orbit coupling", "program": "our DFT code", "known_error": "We have no test on magnets or with 4f electrons held in the core, and in our tests on 54 other crystals with direct gaps over 1.2 eV, it missed the refractive index measured below the gap by 3% on average."}, "notes": ["In a magnet one shift for all transitions is crude, and those within an ion's own shell, which colour many such crystals, are missing. The 4f electrons of Dy are held in the core, so every transition from or to them is missing, and the real crystal can absorb light below these onsets.", "HSE06 can hold up moments and open a false gap in a compound that is really a metal, as many with one d electron or a mixed valence are.", "The onsets share the error of HSE06's gap. In our tests on seven magnetic oxides of Ti or V, HSE06's gap was 0.9 to 2.2 eV wider than the measured one.", "The remaining notes are on the crystal's structure and ground state.", "Dy is calculated as trivalent, with its 4f electrons held in the core, so their moment and levels are left out. Its PAW file is pslibrary's, regenerated with an added f projector that was set by agreement with VASP.", "r²SCAN+U can choose the wrong magnetic order, or give one to a crystal that really has none.", "A U can give moments to a compound with one d electron that really has none, as it does the metal SrVO₃, and VO₂, whose ions really pair."], "caution": "Some of these results are doubtful; see the notes after them.", "structure": {"cell": {"a": 5.75, "b": 6.692, "c": 7.257, "alpha": 105.64, "beta": 90.26, "gamma": 115.28}, "sites": [["Dy", "1a", 0, 0, 0], ["Dy", "2i", 0.3073, 0.619, 0.6691], ["Dy", "2i", 0.3079, 0.6123, 0.1416], ["V", "2i", 0.233, 0.0003, 0.4786], ["O", "2i", 0.0035, 0.0019, 0.685], ["O", "2i", 0.0952, 0.6909, 0.9219], ["O", "2i", 0.1014, 0.685, 0.4244], ["O", "2i", 0.4047, 0.3069, 0.076], ["O", "2i", 0.416, 0.3164, 0.5802], ["O", "2i", 0.4865, 0.0002, 0.3182]], "relaxed_in": "r²SCAN+U (U = 1 eV on V)", "starting_structure": "a calculated one from the Alexandria database"}, "values": {"refractive_index_at_long_wavelengths": 2.27, "electronic_permittivity": 5.14, "refractive_index_at_589_nm": 1.91, "refractive_index_at_589_nm_by_polarisation": {"at 18° from a": 0.75, "at 18° from c": 2.16, "perpendicular to the ac plane": 2.38}, "birefringence_at_long_wavelengths": 0.401, "birefringence_at_589_nm": 1.623, "abbe_number": null, "onset_of_direct_absorption_at_1_per_μm_eV": 1.77, "onset_above_band_gap_eV": 0.0, "onset_of_direct_absorption_at_10_per_μm_eV": 1.77, "direct_absorption_at_589_nm_per_μm": 0.09, "efficiency_of_an_ideal_solar_cell_0.5_μm_thick_by_direct_absorption_percent": 11.7}, "ground_state": {"method": "r²SCAN+U", "program": "our DFT code", "energy_above_hull_meV_per_atom": 8, "magnetic_order_without_4f_moments": "antiferromagnetic"}, "notes_on_the_results": {"notes": ["Every transition is moved up by 0.72 eV, which makes the least direct gap 1.77 eV, as in HSE06. That is also its band gap.", "The transition across r²SCAN+U's least direct gap is weak: its Kane energy 2|p|²/m is 0.21 eV, as a mean over polarisations. No transition at that point up to 3.0 eV higher has a mean Kane energy of 1 eV. But absorption is strong just above that gap, so the transition across the least direct gap doesn't describe the edge.", "Some polarisation reaches 1 per μm at 1.77 eV, but from 2.65 to 3.24 eV none does, and only at 3.40 eV do they all. The first polarisation lies at 15° from a and the last at 35° from c, 70° apart. In between, the strongest absorption falls back to 0.00 per μm, at 2.01 eV.", "Up to 9 eV, the mean ε₂, smoothed by 0.1 eV, has peaks of 0.70 at 2.5 eV, 3.8 at 4.4 eV and 4.8 at 7.8 eV.", "Light of 589 nm lies above the direct gap, so the index there is the real part of a complex one, which we haven't tested and which can change fast with the wavelength. The mean index rises by 1.5400 from 656 to 486 nm, for an Abbe number of 0.6, which doesn't count, since the crystal absorbs at or near those wavelengths.", "Sunlight (AM1.5G) offers 20.5 mA/cm² above the band gap of 1.77 eV, of which a film 500 nm thick on a mirror, with no reflection at its front, absorbs 8.8. With only the radiative loss of a perfect absorber with that gap, a film's efficiency would be 11.7%.", "A weaker band lies below the main absorption, and the onset at 1 per μm may be either's.", "The remaining notes are on the crystal's structure and ground state.", "The crystal's relaxation began in space group C2/m with 19 atoms in the primitive cell, and didn't keep that symmetry.", "The pattern of the opposed spins is in doubt, since the order that was lowest in rougher runs seems to lack a change of structure by which the ground state gained."]}, "run_times": {"this_property": ["Our DFT code, HSE06 single point with band energies (38 atoms, 18 k-points, bands at 8 k-points, spin-polarised): 18 min on 16 vCPUs (AMD EPYC 9R45).", "Our DFT code, r²SCAN+U single point with independent-particle optics (38 atoms, 200 k-points, 330 bands, k·p interpolation between the k-points, spin-polarised): 13 min on 16 vCPUs (Intel Xeon).", "Our DFT code, r²SCAN+U single point with independent-particle optics (38 atoms, 200 k-points, 1 k-point for the optics, 118 empty bands, spin-polarised): 4.9 min on 16 vCPUs (Intel Xeon).", "Together these used 9.7 vCPU-hours."]}}